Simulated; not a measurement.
{"formula": "SrLaBi", "space_group": "I4/mmm", "property": "orbital make-up of the electronic states", "method": {"name": "r²SCAN+rVV10, with Löwdin's projections of the states", "program": "our DFT code", "known_error": "In our tests on 61 crystals, our DFT code and VASP agreed within 0.05 eV on a centre and 1 point on a share nine times in ten, but another choice of orbitals often changes a share by 10 to 60% of itself, and typically moves a centre by 0.1 eV, or by 0.3 for an early metal's d and 0.7 for a metal's p."}, "notes": ["Our DFT code projects the states on free atoms' orbitals, made orthogonal by Löwdin's method, and our own script averages over energy, so counts and shares are approximate.", "A shell's centre is the mean energy of the middle 80% of its filled states, over all its element's atoms, and its marks are the means around their 10% and 90% points. Its count includes its share of the bonds, so a formally empty shell has one too.", "Energies are from the Fermi level, and states are counted down to −12 eV, or −17 for La 5d, Bi 6s and Bi 6p. A shell may have gaps between its marks, so its centre is a mean and needn't be a level. Weight in a distant band can pull a mark far out, and the centre too.", "Densities of states are of both spins, and are converged to about 5%, except beside narrow peaks and in dips. Those at the Fermi level are averaged over about 0.1 eV, so beside a steep edge they take in its tail.", "The rest of the states lies in shells that aren't named, such as most elements' outer s, or in no orbital, as between the atoms. Most metals' empty p shells aren't projected on, so their neighbours' counts and shares take in part of that weight.", "The empty d shell of Sr is projected on for the shares, and not for the counts.", "The d shells of Sr and La are wide enough to take in part of the neighbours' states, so their weight in the filled states and at the Fermi level can be too high.", "The f shell of La is empty in the free atom, so its count is mixed in from other states, and its weight in the filled states and at the Fermi level depends much on the projection.", "These states are calculated without spin–orbit coupling, which would split Bi 6p."], "caution": "The crystal's structure or ground state is in some doubt; see the notes after the results.", "values": {"filled_shells": {"La 5d": {"electrons_per_atom": 2.4, "centre_eV": -1.41, "lower_mark_eV": -4.4, "upper_mark_eV": -0.2}, "La 4f": {"electrons_per_atom": 0.1, "centre_eV": -1.12, "lower_mark_eV": -2.7, "upper_mark_eV": -0.1}, "Bi 6s": {"electrons_per_atom": 1.7, "centre_eV": -10.86, "lower_mark_eV": -11.0, "upper_mark_eV": -10.7}, "Bi 6p": {"electrons_per_atom": 4.3, "centre_eV": -2.38, "lower_mark_eV": -3.3, "upper_mark_eV": -1.6}}, "states_at_the_fermi_level_per_eV_per_atom": 0.67, "mean_states_per_eV_per_atom_in_ranges_from_the_fermi_level": {"−1.5 to 0 eV": 0.46, "−0.3 to 0 eV": 0.58, "0 to 0.3 eV": 0.62, "0 to 1.5 eV": 0.95}, "shares_at_the_fermi_level_percent": {"La 5d": 65, "Sr 4d": 15, "La 4f": 7, "Bi 6p": 4, "the rest": 8}, "states_at_the_fermi_level_per_eV_per_atom_of_its_element": {"Sr 4d": 0.31, "La 5d": 1.31, "La 4f": 0.14, "Bi 6s": 0.005, "Bi 6p": 0.072}}, "structure": {"cell": {"a": 4.844, "c": 18.458}, "sites": [["Sr", "4e", 0, 0, 0.1771], ["La", "4c", 0, 0.5, 0], ["Bi", "4e", 0, 0, 0.3641]], "relaxed_in": "r²SCAN+rVV10", "starting_structure": "a calculated one, made by putting other elements into a structure from the Materials Project or the Crystallography Open Database and relaxing it with the learned potential PET-OMat"}, "ground_state": {"method": "r²SCAN+rVV10", "program": "our DFT code", "energy_above_hull_meV_per_atom": 12, "magnetic_order": "ferromagnetic", "kind_of_order_is_decided_in_this_method": false}, "notes_on_the_results": {"notes": ["Within 1.5 eV of the Fermi level the density of states, per eV and atom and averaged over about 0.1 eV, is highest (1.44) at the upper end of that range. Within 1.5 eV of the Fermi level it is lowest (0.34) at −1.00 eV.", "The remaining notes are on the crystal's structure and ground state.", "The magnetic order is undecided, since the lowest states are too close to rank with confidence. DFT often gives a metal weak moments that the real one lacks, so this one's may not be real."]}, "run_times": {"this_property": ["Our DFT code, r²SCAN+rVV10 single point with density of states, 2 runs (6 atoms, 8×8×8 k-mesh, 14×14×14 k-mesh for the density of states, spin-polarised): 54 to 58 s each on 16 vCPUs (AMD EPYC).", "Of these, the runs added for the analysis of the shells (methods run: r²SCAN+rVV10) used 15 vCPU-minutes.", "Of these, the runs added for the analysis of the Fermi level (methods run: r²SCAN+rVV10) used 14 vCPU-minutes.", "A calculation may also rest on runs that weren't added for it."]}}